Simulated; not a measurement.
{"formula": "Mg6ZnCoO8", "space_group": "P4/mmm", "property": "refractive index and optical absorption", "method": {"name": "r²SCAN+U by independent particles, moved to HSE06's gap, without excitons, local fields, phonons or spin–orbit coupling", "program": "dft", "known_error": "We have no test on magnets, and in our tests on 54 other crystals with direct gaps over 1.2 eV, it missed the refractive index measured below the gap by 3% on average."}, "notes": ["In a magnet one shift for all transitions is crude, and those within an ion's own shell, which colour many such crystals, are missing. Its magnetic order, with its orbitals, has less symmetry than the given structure, and so adds to any difference between polarisations. Domains, or warmth, would average that part out.", "The onsets share the error of HSE06's gap. In our tests on 44 magnetic insulators of 3d metals, HSE06 missed the measured gap, mostly an edge of absorption, by 0.7 eV on average, and was usually too wide.", "The remaining notes are on the crystal's structure and ground state.", "In our tests on oxides, the gap in r²SCAN with a U missed measured ones by 0.5 eV on average, and was about as often too wide as too narrow.", "r²SCAN+U can choose the wrong magnetic order, or give one to a crystal that really has none."], "caution": "Some of these results are doubtful; see the notes after them.", "values": {"refractive_index_at_long_wavelengths": 1.79, "electronic_permittivity": 3.21, "refractive_index_at_589_nm": 1.82, "refractive_index_at_589_nm_by_polarisation": {"across c": 1.82, "along c": 1.8}, "birefringence_at_long_wavelengths": 0.017, "birefringence_at_589_nm": 0.021, "abbe_number": 48, "onset_of_direct_absorption_at_1_per_μm_eV": 4.77, "onset_above_band_gap_eV": 0.33, "onset_of_direct_absorption_at_10_per_μm_eV": 5.87, "direct_absorption_at_589_nm_per_μm": 0, "efficiency_of_an_ideal_solar_cell_0.5_μm_thick_by_direct_absorption_percent": 0.0}, "structure": {"cell": {"a": 4.223, "c": 8.436}, "sites": [["Mg", "1a", 0, 0, 0], ["Mg", "1c", 0.5, 0.5, 0], ["Mg", "4i", 0, 0.5, 0.2506], ["Zn", "1b", 0, 0, 0.5], ["Co", "1d", 0.5, 0.5, 0.5], ["O", "2e", 0, 0.5, 0.5], ["O", "2f", 0, 0.5, 0], ["O", "2g", 0, 0, 0.2477], ["O", "2h", 0.5, 0.5, 0.2476]], "relaxed_in": "r²SCAN+U (U = 2.3 eV on Co)", "starting_structure": "a calculated one from the Alexandria database"}, "ground_state": {"method": "r²SCAN+U", "program": "dft", "energy_above_hull_meV_per_atom": 14, "magnetic_order": "antiferromagnetic"}, "notes_on_the_results": {"notes": ["Every transition is moved up by 1.00 eV, which makes the least direct gap 4.45 eV, as in HSE06. That is also its band gap, to within 0.02 eV. The calculated cell, of 32 atoms, is nearly 16 copies of a smaller one, whose bands it folds together, so the least direct gap here may be an indirect gap of that smaller cell.", "The transition across r²SCAN+U's least direct gap is forbidden or nearly so: its Kane energy 2|p|²/m is under 0.01 eV. The first transition at that point whose mean Kane energy is 1 eV or more lies 2.26 eV higher.", "Direct absorption that is under 1 per μm, but can still matter in a thick piece, begins at the least direct gap of 4.45 eV.", "Some polarisation reaches 1 per μm at 4.73 eV, and at 5.58 eV all of them do, a spread of 0.85 eV. By axis, it is first reached at 4.79 eV across c and 4.74 eV along c. In between, the strongest absorption falls back to 0.54 per μm, at 5.36 eV.", "Up to 11 eV, the mean ε₂, smoothed by 0.1 eV, has peaks of 1.8 at 6.1 eV and 2.1 at 8.5 eV.", "The order of its spins splits polarisations that the given structure makes alike, so the spread of the onsets is unsure, and the birefringence may owe something to that order."]}, "run_times": {"this_property": ["HSE06 single point with band energies (32 atoms, 24 k-points, bands at 5 k-points, spin-polarised): 95 s on 16 vCPUs (AMD EPYC).", "r²SCAN+U single point with independent-particle optics (32 atoms, 140 k-points, 223 bands, k·p interpolation between the k-points, spin-polarised): 1.9 min on 16 vCPUs (AMD EPYC).", "r²SCAN+U single point with independent-particle optics (32 atoms, 140 k-points, 1 k-point for the optics, 55 empty bands, spin-polarised): 86 s on 16 vCPUs (AMD EPYC).", "Together these used 79 vCPU-minutes."]}}